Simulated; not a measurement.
{"formula": "CaMgIr", "space_group": "P-62m", "property": "Bader charges", "method": {"name": "r²SCAN, with Bader's analysis of the density", "program": "our DFT code", "known_error": "In our tests on over 100 crystals, our DFT code's and VASP's mean charges of an element differed by 0.01 e in the median, and by about 0.3 e at most, in perchlorates, where our DFT code's match a calculation with all the electrons."}, "notes": ["Sites are numbered by element in the order of the structure's list, and are given only where an element's atoms differ by 0.05 e or more.", "A Bader charge is not an oxidation state: in a salt it's usually smaller, and in an alloy it also counts how the atoms share the space.", "Our own script averages the atoms' charges, and gives any maximum of the density on a bond between two like atoms of a non-metal or metalloid to those atoms.", "Electrons between the atoms, as in an electride, count as an atom's unless the density has a maximum there.", "The values leave out spin–orbit coupling."], "values": {"mean_charges_e": {"Ca": 1.31, "Mg": 1.46, "Ir": -2.77}, "charges_of_unlike_sites_e": {"Ir1": -3.24, "Ir2": -2.54}, "mean_basin_volumes_Å3": {"Ca": 13.6, "Mg": 7.0, "Ir": 41.2}}, "structure": {"cell": {"a": 7.087, "c": 4.26}, "sites": [["Ca", "3f", 0.4188, 0, 0], ["Mg", "3g", 0.7557, 0, 0.5], ["Ir", "1a", 0, 0, 0], ["Ir", "2d", "1/3", "2/3", 0.5]], "relaxed_in": "r²SCAN", "starting_structure": "a calculated one from the Alexandria database"}, "ground_state": {"method": "r²SCAN", "program": "our DFT code", "energy_above_hull_meV_per_atom": 70, "magnetic_order": "none"}, "run_times": {"this_property": ["Our DFT code, r²SCAN single point with Bader charges (9 atoms, 588 k-points): 35 s on 4 vCPUs (Intel Xeon)."]}}